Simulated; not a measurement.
{"formula": "Cd0.104Zn0.896S", "space_group": "P6_3mc", "property": "random alloy", "of": {"alloy": "Cd1-xZnxS", "x": 0.896}, "method": {"name": "r²SCAN+rVV10 on a special quasirandom cell of 96 atoms, at 0 K and without the entropy of mixing; the gap is HSE06's without spin–orbit coupling, self-consistent on one k-point, plus what a dense mesh adds in the end members, and with degenerate band edges averaged", "program": "The DFT code, and icet 4.0 for the arrangement", "known_error": "In our tests on 14 alloys of tetrahedral semiconductors, the gap (with spin–orbit coupling, where that was calculated) was on average 0.2 eV narrower than the measured one (mostly at low temperature); outside the nitrides the bowing was on average 0.1 eV off, and usually too small; and six alloys' interaction parameters lay on average 0.03 eV from those fitted to phase diagrams, usually above."}, "notes": ["The gap with spin–orbit coupling is HSE06's, less the 0.02 eV that the coupling takes from the end members' gaps in r²SCAN+rVV10, in proportion.", "The distances are means over each shared site's 4 nearest atoms.", "The formation energy is relative to hcp Cd, hcp Zn and orthorhombic S₈.", "Our list of phases has no other structure of this formula, so none was compared."], "values": {"band_gap_eV": 3.29, "band_gap_with_spin_orbit_eV": 3.27, "gap_type": "direct", "valence_top_at": "Γ", "conduction_bottom_at": "Γ", "bowing_at_this_x_eV": 0.77, "end_members_gaps_in_this_structure_eV": {"CdS": 2.23, "ZnS": 3.5}, "mixing_energy_meV_per_atom": 6.7, "interaction_parameter_eV_per_shared_site": 0.144, "formation_energy_eV_per_atom": -0.945, "density_g_per_cm3": 4.27, "volume_Å3_per_atom": 19.9, "volume_above_vegards_law_percent": -0.1, "mean_nearest_neighbour_distances_Å": {"Cd–S": 2.5, "Zn–S": 2.33}}, "structure": {"cell": {"a": 3.826, "c": 6.276}, "sites": [[{"Cd": 0.104, "Zn": 0.896}, "2b", "1/3", "2/3", 0], ["S", "2b", "1/3", "2/3", 0.3743]], "relaxed_in": "r²SCAN+rVV10", "starting_structure": "one between the relaxed CdS and ZnS, both begun in the structure of CdS, which is a measured one from the Crystallography Open Database"}, "ground_state": {"method": "r²SCAN+rVV10", "program": "dft", "energy_above_hull_meV_per_atom": 9}, "notes_on_the_results": {"notes": ["The structure is the supercell's average, in CdS's symmetry, and the atoms lie up to 0.21 Å from its sites. A learned potential took the relaxation's first steps, and DFT finished it."]}, "run_times": {"this_property": ["r²SCAN+rVV10 single point, 6 runs (4 atoms): from 3 s (600 k-points) to 17 s (144 k-points, spin-polarised) on 4 vCPUs, summing to 53 s.", "r²SCAN+rVV10 relaxation, 2 runs (4 atoms, 144 k-points, 4 steps): 8 to 16 s each on 4 vCPUs.", "r²SCAN+rVV10 relaxation (96 atoms, 2×2×2 k-mesh, 4 steps): 13 min on 16 vCPUs (Intel Xeon).", "r²SCAN+rVV10 single point with band energies, 6 runs (4 atoms): from 3 s (144 k-points, bands at 3 k-points) to 14 s (24 k-points, bands at 1 k-point) on 4 vCPUs, summing to 49 s.", "r²SCAN+rVV10 single point with band energies (96 atoms, 1 k-point, bands at 1 k-point): 63 s on 16 vCPUs (AMD EPYC).", "The learned potential PET-MAD, first guess at the structure, which DFT may not use (4 atoms): 13 s on 4 vCPUs (AMD EPYC).", "The learned potential PET-MAD, relaxations of the shaken end members, with the choice of their supercell (96 atoms): 50 s on 4 vCPUs (AMD EPYC).", "HSE06 single point with band energies, 4 runs (4 atoms, bands at 1 k-point): from 7 s (144 k-points) to 45 s (24 k-points) on 16 vCPUs (AMD EPYC), summing to 92 s.", "icet and the learned potential PET-MAD, search for a special quasirandom structure, and its relaxation to start DFT from (96 atoms): 63 s on 4 vCPUs (AMD EPYC).", "r²SCAN+rVV10+SOC single point with band energies, 2 runs (4 atoms, 24 k-points, bands at 1 k-point): 23 to 29 s each on 4 vCPUs (Intel Xeon).", "HSE06 single point with unfolded bands (96 atoms, 1 k-point, bands at 1 k-point): 8.7 min on 16 vCPUs (AMD EPYC).", "Together these used 6.7 vCPU-hours.", "Its runs, timed or not, include those on its pure end members."]}}